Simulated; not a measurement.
{"formula": "LaAg5", "space_group": "F-43m", "property": "relaxed structure and formation energy", "method": {"name": "r²SCAN", "program": "dft", "known_error": "On alloys and other crystals with few anions or none in our tests, it missed measured formation enthalpies by 0.05 eV per atom and volumes by 1.5% on average. Its competing phases and elements may have used any of our builds. Put on one zero, their energies agreed within 0.13 meV per atom in nine of ten, but about one magnetic run in fifty ended in another state."}, "notes": ["A learned potential took the relaxation's first steps, and DFT finished it. No distortion of lower symmetry was looked for, except any that an order of spins or orbitals brings, so the crystal may be unstable against one.", "The hull is built from a list of measured and predicted phases of these elements, in the same method. Most of those were relaxed by a learned potential and then loosely by DFT, which in a few left the potential's cell as it was.", "In our tests the cohesive energies of 22 transition metals missed by 0.4 eV per atom on average, and a compound carries its elements' errors in proportion.", "The states at the Fermi level are averaged over about 0.1 eV.", "A label such as Ag1 counts that element's sites, in the structure's order.", "The formation energy is relative to double hcp La and fcc Ag."], "structure": {"cell": {"a": 7.889}, "sites": [["La", "4a", 0, 0, 0], ["Ag", "4c", 0.25, 0.25, 0.25], ["Ag", "16e", 0.624, 0.624, 0.624]], "relaxed_in": "r²SCAN", "before_relaxation": {"source": "a guess, made by putting other elements into a known structure and scaling its cell", "space_group": "F-43m", "cell": {"a": 7.997}, "sites": [["La", "4a", 0, 0, 0], ["Ag", "4c", 0.25, 0.25, 0.25], ["Ag", "16e", 0.6242, 0.6242, 0.6242]]}}, "values": {"formation_energy_eV_per_atom": -0.188, "energy_above_hull_meV_per_atom": 8, "cohesive_energy_eV_per_atom": 3.23, "band_gap_eV": 0.0, "states_at_fermi_level_per_eV_per_atom": 0.43, "unenhanced_sommerfeld_coefficient_mJ_per_K2_per_mol_of_atoms": 1.02, "density_g_per_cm3": 9.17, "volume_Å3_per_atom": 20.46, "magnetic_order": "none", "dimensions_of_bonding": 3, "is_polar": false, "nearest_neighbours_Å": {"Ag–Ag": 2.77, "La–Ag": 3.27}, "neighbours": {"La": "16 Ag (12 at 3.27 and 4 at 3.42 Å)", "Ag1": "12 Ag at 3.27 Å and 4 La at 3.42 Å", "Ag2": "9 Ag (3 at 2.77, 3 at 2.81 and 3 at 3.27 Å) and 3 La at 3.27 Å [icosahedron]"}, "lowest_mixture_of_other_formulas": [{"formula": "La14Ag51", "space_group": "P-6", "share_of_atoms": 0.774, "formation_energy_eV_per_atom": -0.253, "structure_is_from": "the Materials Project"}, {"formula": "Ag", "share_of_atoms": 0.226}], "energy_above_that_mixture_meV_per_atom": 8}, "notes_on_the_results": {"notes": ["Learned potentials relaxed some other structures of this formula and put them higher, and DFT didn't calculate them, so one may still be lower. The nearest are in space groups P6/mmm and P-3m1, and are estimated to lie about 25 and 115 meV per atom higher.", "The relaxed crystal is itself among the listed phases, one from Alexandria.", "No lower state came from starting with parallel or opposed spins. The first, coarse run had moments, which died in the relaxation."]}, "run_times": {"relaxation_and_ground_state": ["The learned potential PET-MAD, first guess at the structure, which DFT may not use (6 atoms): 9 s on 4 vCPUs (AMD EPYC).", "r²SCAN single point, 9 runs: from 5 s (6 atoms, 432 k-points, light settings) to 28 s (12 atoms, 216 k-points, spin-polarised, light settings) on 4 vCPUs (AMD EPYC), summing to 90 s.", "r²SCAN single point (12 atoms, 256 k-points, spin-polarised, light settings): 13 s on 16 vCPUs (AMD EPYC).", "r²SCAN relaxation, 2 runs (6 atoms, 7×7×7 k-mesh, spin-polarised, 4 steps): 15 to 16 s each on 4 vCPUs (AMD EPYC).", "r²SCAN single point with band energies (6 atoms, 7×7×7 k-mesh, bands at 72 k-points): 10 s on 4 vCPUs (AMD EPYC).", "Together these used 13 vCPU-minutes."]}}